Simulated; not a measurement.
{"formula": "K2NiPd2O6", "space_group": "C2/m", "property": "band gap", "method": {"name": "HSE06, without phonons or spin–orbit coupling", "program": "dft", "known_error": "In our tests on 44 magnetic insulators of 3d metals, HSE06 missed the measured gap, mostly an edge of absorption, by 0.7 eV on average, and was usually too wide."}, "notes": ["Whether the gap is direct is judged in the zone of the magnetic cell, which is twice as large as the crystal's primitive cell and folds its bands.", "Excitations within a partly filled d shell can absorb light far below this gap.", "The remaining notes are on the crystal's structure and ground state.", "r²SCAN+U can choose the wrong magnetic order, or give one to a crystal that really has none."], "values": {"band_gap_eV": 2.82, "gap_type": "direct", "least_direct_gap_eV": 2.82, "sizes_of_the_largest_moments_within_atomic_spheres_μB": {"Ni": 1.71}}, "structure": {"cell": {"a": 5.293, "b": 9.204, "c": 6.286, "beta": 105.52}, "sites": [["K", "4g", 0, 0.1638, 0], ["Ni", "2c", 0, 0, 0.5], ["Pd", "4h", 0, 0.334, 0.5], ["O", "4i", 0.2874, 0, 0.3305], ["O", "8j", 0.2238, 0.1711, 0.6684]], "relaxed_in": "r²SCAN+U (U = 2.4 eV on Ni)", "starting_structure": "a guess, made by putting other elements into another crystal's structure, and relaxing or resizing it with learned potentials"}, "ground_state": {"method": "r²SCAN+U", "program": "dft", "energy_above_hull_meV_per_atom": 0, "band_gap_eV": 1.64, "magnetic_order": "antiferromagnetic"}, "run_times": {"this_property": ["HSE06 single point with band energies (22 atoms, 24 k-points, bands at 8 k-points, spin-polarised): 32 s on 16 vCPUs (AMD EPYC)."]}}